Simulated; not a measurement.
{"formula": "V6Mn5Ni", "space_group": "Immm", "property": "magnetocrystalline anisotropy and orbital moments", "method": {"name": "r²SCAN with spin–orbit coupling, in the projected form, by second variation, summed by tetrahedra, without the spins' canting", "program": "dft", "known_error": "On 20 ferromagnetic metals in our tests, given their measured structures and orders, it had the measured easy direction for 16 and the anisotropy constant within a factor of two for 10, but another order can reverse its sign. r²SCAN has no unique form for spins that can tilt. On 60 random magnets with small cells, in the DFT code but with smearing, older PAW data and coarser k-meshes, the spin–orbit part in its multicollinear form, which we trust less, differed from the projected form's by a median of 21%, and had the other sign for 6."}, "notes": ["The anisotropy is for 0 K, and includes the dipolar energy. We haven't tested the orbital moments against measurements.", "The remaining notes are on the crystal's structure and ground state.", "r²SCAN can give a metal moments that are too large, or that the real one lacks, and can choose the wrong order.", "r²SCAN's large moments on V made several metals' volumes over 5% too large in our tests."], "caution": "Some of these results are doubtful; see the notes after them.", "values": {"anisotropy_constant_MJ_per_m3": 0.0091, "anisotropy_energy_meV_per_magnetic_atom": 0.0008, "easy_axis": "a", "hard_axis": "c", "direction_is_clear_of_the_k_point_error": false, "spin_magnetisation_T": 0.08, "orbital_moments_μB": {"spins along a": {"V1": -0.024, "V2": -0.02, "Mn1": 0.009, "Mn2": 0.01, "Mn3": 0.009, "Ni": 0.011}, "spins along b": {"V1": -0.02, "V2": -0.022, "Mn1": 0.01, "Mn2": 0.01, "Mn3": 0.009, "Ni": 0.011}}}, "structure": {"cell": {"a": 4.185, "b": 5.935, "c": 12.575}, "sites": [["V", "4g", 0, 0.2498, 0], ["V", "8l", 0, 0.2493, 0.334], ["Mn", "2b", 0, 0.5, 0.5], ["Mn", "4i", 0, 0, 0.1673], ["Mn", "4j", 0.5, 0, 0.3359], ["Ni", "2c", 0.5, 0.5, 0]], "relaxed_in": "r²SCAN", "starting_structure": "a calculated one from the Alexandria database"}, "ground_state": {"method": "r²SCAN", "program": "dft", "energy_above_hull_meV_per_atom": 46, "magnetic_order": "ferrimagnetic"}, "notes_on_the_results": {"notes": ["In the calculated order, spins are opposed in all of the Mn3–V1 pairs at 2.54 Å and in all of the Mn1–V2 pairs at 2.56 Å. An element's sites are numbered as they come in the structure. The real crystal's pattern can be another.", "Spin–orbit coupling is added to the collinear state by second variation. In r²SCAN the spin moments within atomic spheres are V1 1.83, V2 1.90, Mn1 −2.53, Mn2 −2.69, Mn3 −2.57, Ni 0.35 μB. The magnetic atoms are taken to be those of V1, V2, Mn1, Mn2 and Mn3.", "The easiest direction comes out as a. Spins along b cost 0.0008 meV per magnetic atom more, and along c, the hardest, 0.0028. The barrier between the first two is K = 0.0091 MJ/m³, to within about 0.0096 from the k-points and how they are summed. K is too near its error, so which direction is easier isn't settled.", "In meV per magnetic atom, the energy along b less that along a is made of −0.0001 from spin–orbit coupling in second variation with smearing, +0.0003 from removing the smearing and +0.0006 from the dipolar fields between the atoms (without a sample's shape). Half the change in each element's spin–orbit energy is V −0.0003, Mn −0.0002, Ni +0.0002. That splits what two elements cause together equally between them, and would add up to the first part if second order were exact. Here the shares add up to −0.0003, which is far from it, so they are at best a rough guide to which element causes the anisotropy.", "Orbital moments are means over a site's atoms, projected on orthogonalised (Löwdin) atomic orbitals, in second variation, and positive where parallel to the atom's spin.", "The anisotropy field 2|K|/M would be 0.287 T and the hardness 1.35, but no field, magnetic hardness or energy product is given as a value, since K's sign isn't settled.", "The elements' parts add up to far more than the first part, as second order isn't enough, so second variation may be far off a self-consistent result.", "The dipolar part is summed over the spin density of the run without spin–orbit coupling. It leaves out each atom's field on itself, taking an atom to be all the points that lie nearest to it.", "In its projected form, r²SCAN sees the spin density only along the direction that is being tested, so a tilt of the spins away from that direction has no exchange field. Symmetry lets the spins cant when they lie along some of these directions. The projected form leaves out the energy of that canting, which can exceed the whole anisotropy, and reverse its sign.", "The finest k-mesh has 1,944 points. The directions' energies are summed on it by tetrahedra, which have no smearing but converge more slowly with the k-mesh. The density, the spin and orbital moments and the elements' shares have a Gaussian smearing of 0.1 eV. The PAW data and the cutoff, of 528 eV, are the defaults of the DFT code."]}, "run_times": {"this_property": ["r²SCAN single point (12 atoms, 243 k-points, spin-polarised): 88 s on 4 vCPUs (Intel Xeon).", "NumPy and SciPy, dipolar sum over the spin density: 13 s on 4 vCPUs (Intel Xeon).", "r²SCAN single point with force-theorem magnetic anisotropy, continued from the converged state (12 atoms, 243 k-points, 1,944-point k-mesh for the non-self-consistent bands, spin-polarised): 24 min on 4 vCPUs (Intel Xeon).", "Together these used 1.7 vCPU-hours."]}}